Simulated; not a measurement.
{"formula": "Ti6Fe7Al16", "space_group": "Fm-3m", "property": "Bader charges", "method": {"name": "r²SCAN, with Bader's analysis of the density", "program": "our DFT code", "known_error": "In our tests on over 100 crystals, our DFT code's and VASP's mean charges of an element differed by 0.01 e in the median, and by about 0.3 e at most, in perchlorates, where our DFT code's match a calculation with all the electrons."}, "notes": ["Sites are numbered by element in the order of the structure's list, and are given only where an element's atoms differ by 0.05 e or more.", "A range is over the atoms of one site, which the magnetic order or its distortion makes unlike.", "A Bader charge is not an oxidation state: in a salt it's usually smaller, and in an alloy it also counts how the atoms share the space.", "Our own script averages the atoms' charges, and gives any maximum of the density on a bond between two like atoms of a non-metal or metalloid to those atoms.", "Electrons between the atoms, as in an electride, count as an atom's unless the density has a maximum there.", "The remaining notes are on the crystal's structure and ground state.", "r²SCAN puts the magnetic metals Cr, Fe and Co too low in energy beside many of their compounds, so one that has been made can seem unstable, most of all where that element is among its competing phases.", "r²SCAN can give a metal moments that are too large, or that the real one lacks, and can choose the wrong order."], "caution": "The crystal's structure or ground state is in some doubt; see the notes after the results.", "structure": {"cell": {"a": 11.856}, "sites": [["Ti", "24e", 0.2953, 0, 0], ["Fe", "4a", 0, 0, 0], ["Fe", "24d", 0, 0.25, 0.25], ["Al", "32f", 0.1188, 0.1188, 0.1188], ["Al", "32f", 0.3408, 0.3408, 0.3408]], "relaxed_in": "r²SCAN", "starting_structure": "a calculated one from the Materials Project"}, "values": {"mean_charges_e": {"Ti": 1.14, "Fe": -3.15, "Al": 0.95}, "charges_of_unlike_sites_e": {"Fe1": -3.75, "Fe2": {"from": -3.2, "to": -2.77}, "Al1": 1.12, "Al2": 0.78}, "mean_basin_volumes_Å3": {"Ti": 12.6, "Fe": 24.8, "Al": 10.5}}, "ground_state": {"method": "r²SCAN", "program": "our DFT code", "energy_above_hull_meV_per_atom": 51, "magnetic_order": "ferrimagnetic"}, "notes_on_the_results": {"notes": ["The remaining notes are on the crystal's structure and ground state.", "A non-collinear magnetic order, of which none was calculated, is likely to be lower.", "In its magnetic order, a distortion strains the crystal by up to 0.8% and shifts atoms by up to 0.05 Å, which is averaged out in the structure that is given."]}, "run_times": {"this_property": ["Our DFT code, r²SCAN single point with Bader charges (29 atoms, 6×6×6 k-mesh, spin-polarised): 55 s on 16 vCPUs (AMD EPYC)."]}}